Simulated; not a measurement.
{"material": "amorphous Si₀.₇Ho₀.₃O₁.₈₅ on GaN", "family": "amorphous insulators on GaN and silicon carbide", "design": {"channel": "GaN", "host": "Si", "guest": "Ho", "share": 0.3, "nitrogen": 0}, "what": "one cell of amorphous Si₀.₇Ho₀.₃O₁.₈₅", "formula": "Ho12O74Si28", "method": "Quenched from the melt with the learned potential PET-MAD, which also gave the vibrations, and relaxed with its cell in r²SCAN (our DFT code). The gap with vibrations is from one snapshot, so its difference from the gap at rest is noisy. A gap is at Γ. It passes over one filled level for every 20 anions, and up to as many empty ones that are spread over fewer than ten atoms. The optical permittivity is from r²SCAN in VASP.", "check_against_measurements": {"summary": "Barriers for holes were compared with 18 photoemission values from three groups, mostly of simple oxides on GaN. A change of insulator within one group's values was 0.63 eV off, against 1.03 eV for predicting no change, but among the metal oxides alone it was hardly better than predicting no change. Barriers for electrons failed the same check (1.6 eV off, no better than no change), and oxynitrides, the interface's own dipole and the other properties are unchecked.", "properties": {"barrier for holes": {"bar": "missed, with an error in a change of 0.63 eV, where 0.5 was allowed and predicting no change gives 1.03", "least_change_taken_as_resolved": "0.65 eV"}}, "failed": {"barrier for electrons": "an error in a change of 1.63 eV, against a bar of 0.50 and 1.60 for predicting no change"}}, "known_limit": "Against 12 measured cases on GaN and SiC, ten of this method's conduction edges were within about 0.8 eV, as often high as low. MgO's was about 3 eV too low, and that of an oxide of Al and Ti 1.5 eV too high. So a change in the barrier for electrons between insulators was no better than predicting none. Where our DFT code holds a lanthanide's 4f shell in the core, it uses pslibrary's PAW files with an added f projector. That projector was set by agreement with VASP, so a repeat in VASP isn't wholly independent.", "caveats": ["The learned potential treated Ho as Y. DFT has Ho with its 4f shell in the core, so the edges leave out any 4f levels.", "By our own rule, a cell is partly crystallised if its cations' strongest Bragg peak is over half a perfect crystal's. Glassy ones have 0.15 to 0.4 of it, and some lie between.", "The hybrid's gaps of these glasses can miss those of real films by about 2 eV either way. Silica's is 9.9 eV against a measured 8.9 (Afanas'ev and Stesmans, 2000), and MgO's barriers on GaN are 2.3 eV for holes and 0.1 for electrons, against a measured 1.2 and 2.8 (Supardan and colleagues, 2019)."], "quench_ps": 13.8, "partly_crystallised": false, "density_g_cm3": 3.899, "optical_permittivity_zz": 2.49, "gap_ev": {"r2scan": 4.811, "hse06": 5.839, "dielectric_dependent_pbe0": 8.026, "dielectric_dependent_pbe0_with_vibrations": 7.583}, "cations": {"Ho": {"anions_around": 6.0, "median_bond_angstrom": 2.265}, "Si": {"anions_around": 4.0, "median_bond_angstrom": 1.619}}, "largest_force_left_ev_angstrom": 0.018, "structure_from_learned_potential": {"lattice_angstrom": [[11.992, 0.0, 0.0], [0.0, 11.992, 0.0], [0.0, 0.0, 11.992]], "sites_fractional": [["O", 0.5905, 0.797, 0.1987], ["O", 0.8468, 0.9058, 0.9154], ["O", 0.8711, 0.3605, 0.8604], ["Si", 0.8359, 0.9357, 0.0448], ["Ho", 0.6549, 0.1453, 0.7928], ["O", 0.5211, 0.6973, 0.6775], ["O", 0.1775, 0.6272, 0.2025], ["Si", 0.5765, 0.0806, 0.3798], ["Si", 0.1567, 0.7298, 0.2918], ["O", 0.0246, 0.5184, 0.3647], ["Ho", 0.3961, 0.4996, 0.9712], ["O", 0.6142, 0.4791, 0.5702], ["O", 0.9884, 0.9094, 0.6755], ["Ho", 0.3352, 0.1654, 0.3407], ["Si", 0.1295, 0.5469, 0.4436], ["Ho", 0.5218, 0.6122, 0.5161], ["Si", 0.7665, 0.9216, 0.8018], ["O", 0.1864, 0.1552, 0.4254], ["Si", 0.3457, 0.4052, 0.3805], ["O", 0.607, 0.2795, 0.6734], ["O", 0.6789, 0.0846, 0.4622], ["O", 0.0918, 0.5374, 0.5718], ["Si", 0.5373, 0.514, 0.2506], ["Si", 0.2163, 0.2845, 0.7131], ["O", 0.9491, 0.697, 0.6085], ["O", 0.7127, 0.9482, 0.094], ["O", 0.371, 0.5467, 0.5746], ["Ho", 0.357, 0.8236, 0.1188], ["O", 0.6185, 0.6149, 0.3057], ["Si", 0.8321, 0.4741, 0.8027], ["O", 0.4055, 0.8034, 0.8465], ["O", 0.8811, 0.3822, 0.275], ["O", 0.6979, 0.4603, 0.7732], ["O", 0.2809, 0.1282, 0.1692], ["O", 0.3049, 0.6758, 0.023], ["Si", 0.0899, 0.1529, 0.8847], ["Si", 0.6124, 0.2681, 0.2238], ["O", 0.5408, 0.2315, 0.1177], ["O", 0.1963, 0.8652, 0.7364], ["O", 0.5111, 0.058, 0.7159], ["O", 0.097, 0.6769, 0.9983], ["O", 0.5078, 0.1617, 0.9153], ["O", 0.6437, 0.9404, 0.8535], ["Si", 0.9071, 0.8253, 0.2549], ["O", 0.9126, 0.5065, 0.7022], ["O", 0.4572, 0.0643, 0.4422], ["O", 0.7886, 0.0325, 0.7242], ["O", 0.9771, 0.1393, 0.5115], ["O", 0.1491, 0.1437, 0.0095], ["O", 0.8466, 0.8684, 0.5169], ["Si", 0.4972, 0.2684, 0.9951], ["Si", 0.6881, 0.7036, 0.2239], ["O", 0.2497, 0.8203, 0.2606], ["O", 0.0972, 0.0126, 0.1811], ["Si", 0.5965, 0.9289, 0.1568], ["O", 0.4446, 0.5048, 0.3526], ["O", 0.256, 0.9448, 0.0348], ["O", 0.222, 0.4845, 0.0362], ["O", 0.8946, 0.8274, 0.1132], ["Ho", 0.2204, 0.3098, 0.1144], ["Si", 0.9703, 0.0494, 0.2033], ["O", 0.5312, 0.6282, 0.8982], ["Ho", 0.6568, 0.5356, 0.9806], ["O", 0.4927, 0.9397, 0.0731], ["O", 0.551, 0.206, 0.3263], ["O", 0.8848, 0.3003, 0.0718], ["O", 0.7445, 0.1966, 0.9364], ["O", 0.1017, 0.0379, 0.8193], ["O", 0.7311, 0.6461, 0.1101], ["O", 0.1303, 0.2629, 0.6118], ["O", 0.6115, 0.4021, 0.2424], ["O", 0.4978, 0.548, 0.1271], ["Si", 0.0134, 0.5933, 0.6664], ["Si", 0.8966, 0.818, 0.6289], ["Si", 0.1991, 0.049, 0.0976], ["Si", 0.108, 0.1514, 0.5336], ["O", 0.8234, 0.567, 0.9027], ["O", 0.7932, 0.7598, 0.2909], ["Ho", 0.2086, 0.7317, 0.8451], ["Si", 0.8651, 0.2711, 0.2026], ["O", 0.3875, 0.3092, 0.465], ["Ho", 0.8355, 0.0428, 0.5388], ["O", 0.3707, 0.3188, 0.0023], ["Ho", 0.9186, 0.6558, 0.0306], ["O", 0.9077, 0.0412, 0.0826], ["O", 0.3488, 0.6019, 0.791], ["O", 0.2549, 0.4166, 0.7234], ["Ho", 0.4671, 0.9798, 0.8684], ["Si", 0.4654, 0.6932, 0.7976], ["O", 0.5874, 0.9996, 0.2706], ["Si", 0.8618, 0.2551, 0.9459], ["O", 0.5621, 0.3852, 0.9626], ["O", 0.1499, 0.2604, 0.8306], ["O", 0.0848, 0.6312, 0.7713], ["O", 0.9608, 0.1748, 0.9046], ["O", 0.1508, 0.0416, 0.6058], ["O", 0.9105, 0.9574, 0.2865], ["O", 0.3241, 0.2089, 0.704], ["Si", 0.3584, 0.4964, 0.6957], ["O", 0.2318, 0.4644, 0.4163], ["O", 0.949, 0.1733, 0.2463], ["O", 0.8003, 0.8124, 0.7285], ["Si", 0.9926, 0.4581, 0.2477], ["Si", 0.6012, 0.4139, 0.6857], ["Ho", 0.4574, 0.1791, 0.5984], ["O", 0.0862, 0.3751, 0.2028], ["O", 0.1705, 0.6746, 0.4142], ["O", 0.4761, 0.4401, 0.7403], ["Si", 0.1907, 0.6109, 0.0701], ["O", 0.3295, 0.34, 0.2621], ["O", 0.9564, 0.5496, 0.1554], ["O", 0.739, 0.2251, 0.2188], ["O", 0.0252, 0.7692, 0.2802], ["Si", 0.111, 0.9618, 0.7056]]}, "structure_after_r2scan": {"lattice_angstrom": [[12.101, -0.087, 0.216], [-0.087, 11.937, -0.115], [0.216, -0.115, 11.651]], "sites_fractional": [["O", 0.5958, 0.7991, 0.1989], ["O", 0.8472, 0.9084, 0.9059], ["O", 0.8225, 0.3249, 0.8398], ["Si", 0.8406, 0.9366, 0.0399], ["Ho", 0.6638, 0.1559, 0.7899], ["O", 0.519, 0.7058, 0.6754], ["O", 0.1773, 0.6264, 0.212], ["Si", 0.573, 0.081, 0.3803], ["Si", 0.1542, 0.737, 0.2963], ["O", 0.0212, 0.5181, 0.3745], ["Ho", 0.3985, 0.5009, 0.97], ["O", 0.6124, 0.4872, 0.563], ["O", 0.9919, 0.8921, 0.6912], ["Ho", 0.3373, 0.1703, 0.3429], ["Si", 0.1267, 0.5531, 0.4486], ["Ho", 0.5253, 0.6209, 0.5116], ["Si", 0.7643, 0.9232, 0.7957], ["O", 0.185, 0.1522, 0.4205], ["Si", 0.3432, 0.412, 0.384], ["O", 0.6121, 0.2886, 0.6708], ["O", 0.6766, 0.0733, 0.4579], ["O", 0.0973, 0.5395, 0.5836], ["Si", 0.5399, 0.5165, 0.2491], ["Si", 0.2219, 0.2811, 0.7148], ["O", 0.9383, 0.6824, 0.6139], ["O", 0.7191, 0.9494, 0.096], ["O", 0.3756, 0.5493, 0.5701], ["Ho", 0.3529, 0.8305, 0.1091], ["O", 0.6188, 0.619, 0.3054], ["Si", 0.8242, 0.4546, 0.8018], ["O", 0.4012, 0.8082, 0.8541], ["O", 0.8759, 0.3875, 0.2736], ["O", 0.694, 0.4764, 0.7691], ["O", 0.2821, 0.131, 0.1694], ["O", 0.3095, 0.6729, 0.0264], ["Si", 0.0937, 0.1532, 0.8879], ["Si", 0.6123, 0.2714, 0.2277], ["O", 0.5354, 0.2346, 0.1245], ["O", 0.1992, 0.8586, 0.7344], ["O", 0.5271, 0.0663, 0.7099], ["O", 0.1043, 0.6794, 0.0073], ["O", 0.5148, 0.1634, 0.9146], ["O", 0.6421, 0.9367, 0.851], ["Si", 0.9084, 0.8283, 0.2534], ["O", 0.917, 0.4846, 0.7065], ["O", 0.453, 0.0684, 0.4469], ["O", 0.7873, 0.0321, 0.7131], ["O", 0.9766, 0.1352, 0.5129], ["O", 0.1412, 0.1453, 0.0185], ["O", 0.8686, 0.8639, 0.5115], ["Si", 0.499, 0.2711, 0.9975], ["Si", 0.6913, 0.7074, 0.2218], ["O", 0.2499, 0.8252, 0.2608], ["O", 0.0955, 0.0171, 0.1925], ["Si", 0.5978, 0.9282, 0.1508], ["O", 0.4439, 0.5093, 0.352], ["O", 0.2512, 0.9478, 0.0328], ["O", 0.2244, 0.4831, 0.0362], ["O", 0.8988, 0.8278, 0.1072], ["Ho", 0.2206, 0.3112, 0.1166], ["Si", 0.9685, 0.0538, 0.2049], ["O", 0.5283, 0.6323, 0.8965], ["Ho", 0.6541, 0.5417, 0.9752], ["O", 0.498, 0.935, 0.0643], ["O", 0.5554, 0.2124, 0.3391], ["O", 0.8787, 0.3011, 0.0622], ["O", 0.7532, 0.1508, 0.9462], ["O", 0.1087, 0.036, 0.8218], ["O", 0.736, 0.6491, 0.1037], ["O", 0.132, 0.2528, 0.6194], ["O", 0.615, 0.4063, 0.2437], ["O", 0.5038, 0.5471, 0.1225], ["Si", 0.0063, 0.5867, 0.6764], ["Si", 0.9006, 0.8104, 0.6297], ["Si", 0.1964, 0.0516, 0.1026], ["Si", 0.1065, 0.1438, 0.5337], ["O", 0.8306, 0.5362, 0.9147], ["O", 0.7947, 0.7618, 0.2913], ["Ho", 0.2052, 0.7273, 0.8454], ["Si", 0.8609, 0.275, 0.1987], ["O", 0.3811, 0.3164, 0.47], ["Ho", 0.835, 0.0355, 0.5236], ["O", 0.3743, 0.3209, 0.0033], ["Ho", 0.9257, 0.6489, 0.024], ["O", 0.9179, 0.04, 0.0776], ["O", 0.3468, 0.6047, 0.7917], ["O", 0.2583, 0.4149, 0.7206], ["Ho", 0.475, 0.9834, 0.8631], ["Si", 0.4623, 0.6989, 0.8], ["O", 0.5752, 0.006, 0.263], ["Si", 0.854, 0.2358, 0.9418], ["O", 0.569, 0.3841, 0.9597], ["O", 0.162, 0.2609, 0.8411], ["O", 0.0628, 0.6343, 0.7897], ["O", 0.9664, 0.1822, 0.892], ["O", 0.1443, 0.0297, 0.5994], ["O", 0.9038, 0.9621, 0.2889], ["O", 0.328, 0.2049, 0.7028], ["Si", 0.3601, 0.498, 0.6929], ["O", 0.2305, 0.4755, 0.4147], ["O", 0.9421, 0.1791, 0.2452], ["O", 0.7921, 0.8105, 0.7203], ["Si", 0.9901, 0.4624, 0.251], ["Si", 0.6009, 0.4232, 0.6814], ["Ho", 0.4673, 0.1869, 0.5989], ["O", 0.0814, 0.3781, 0.2002], ["O", 0.1589, 0.6848, 0.4234], ["O", 0.4745, 0.4438, 0.7405], ["Si", 0.1941, 0.6098, 0.0759], ["O", 0.3274, 0.3421, 0.2632], ["O", 0.959, 0.5573, 0.1607], ["O", 0.7361, 0.2261, 0.2155], ["O", 0.0259, 0.7777, 0.2794], ["Si", 0.1123, 0.9527, 0.7074]]}, "run_times": ["r²SCAN and HSE06 on the channel's crystal in our DFT code (4 atoms): 11 s on 16 vCPUs (Intel Xeon).", "melt, quench and vibrations of the glass with PET-MAD, 6 runs (114 atoms): 1,840 to 2,635 s each on 4 vCPUs (AMD EPYC).", "r²SCAN relaxation of the glass in our DFT code, 6 runs (114 atoms): 258 to 457 s each on 16 vCPUs (Intel Xeon).", "levels of the glass in our DFT code, once with HSE06 and twice with dielectric-dependent PBE0, 6 runs (114 atoms): 359 to 662 s each on 16 vCPUs (Intel Xeon).", "melt and quench of the insulator on the channel with PET-MAD, 10 runs (291 atoms): 705 to 2,566 s each on 16 vCPUs (AMD EPYC, Intel Xeon).", "r²SCAN relaxation of the stack in our DFT code, 10 runs (381 atoms): 443 to 1,013 s each on 16 vCPUs (Intel Xeon)."]}